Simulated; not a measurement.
{"formula": "Na2Sr2Zn", "space_group": "I4/mmm", "property": "orbital make-up of the electronic states", "method": {"name": "r²SCAN, with Löwdin's projections of the states", "program": "our DFT code", "known_error": "In our tests on 61 crystals, our DFT code and VASP agreed within 0.05 eV on a centre and 1 point on a share nine times in ten, but another choice of orbitals often changes a share by 10 to 60% of itself, and typically moves a centre by 0.1 eV, or by 0.3 for an early metal's d and 0.7 for a metal's p."}, "notes": ["Our DFT code projects the states on free atoms' orbitals, made orthogonal by Löwdin's method, and our own script averages over energy, so counts and shares are approximate.", "A shell's centre is the mean energy of the middle 80% of its filled states, over all its element's atoms, and its marks are the means around their 10% and 90% points. Its count includes its share of the bonds, so a formally empty shell has one too.", "In our tests against measurement (in arXiv:1505.05245 and arXiv:2007.11150), r²SCAN put the d states of Zn and Cd 1.6 to 3.2 eV too high.", "Energies are from the Fermi level, and states are counted down to −17 eV. A shell may have gaps between its marks, so its centre is a mean and needn't be a level. Weight in a distant band can pull a mark far out, and the centre too.", "Densities of states are of both spins, and are converged to about 5%, except beside narrow peaks and in dips. Those at the Fermi level are averaged over about 0.1 eV, so beside a steep edge they take in its tail.", "The empty d shell of Sr is projected on for the shares, and not for the counts.", "The d shell of Sr is wide enough to take in part of the neighbours' states, so its weight at the Fermi level can be too high."], "caution": "Some of these results are doubtful; see the notes after them.", "values": {"filled_shells": {"Zn 3d": {"electrons_per_atom": 10.0, "centre_eV": -7.13, "lower_mark_eV": -7.2, "upper_mark_eV": -7.1}}, "states_at_the_fermi_level_per_eV_per_atom": 0.44, "mean_states_per_eV_per_atom_in_ranges_from_the_fermi_level": {"−1.5 to 0 eV": 0.57, "−0.3 to 0 eV": 0.51, "0 to 0.3 eV": 0.63, "0 to 1.5 eV": 0.68}, "shares_at_the_fermi_level_percent": {"Sr 4d": 51, "the rest": 49}, "states_at_the_fermi_level_per_eV_per_atom_of_its_element": {"Sr 4d": 0.57, "Zn 3d": 0.005}}, "structure": {"cell": {"a": 3.954, "c": 23.953}, "sites": [["Na", "4e", 0, 0, 0.1998], ["Sr", "4e", 0, 0, 0.4226], ["Zn", "2a", 0, 0, 0]], "relaxed_in": "r²SCAN", "starting_structure": "a calculated one from the Alexandria database"}, "ground_state": {"method": "r²SCAN", "program": "our DFT code", "energy_above_hull_meV_per_atom": 5, "magnetic_order": "none"}, "notes_on_the_results": {"notes": ["Within 1.5 eV of the Fermi level the density of states, per eV and atom and averaged over about 0.1 eV, is highest (0.96) at +1.25 eV. Within 1.5 eV of the Fermi level it is lowest (0.34) at the lower end of that range.", "The rest of the states lies in shells that aren't named, such as most elements' outer s, or in no orbital, as between the atoms. At the Fermi level it is so large that the named shells are a poor description. Most metals' empty p shells aren't projected on, so their neighbours' counts and shares take in part of that weight."]}, "run_times": {"this_property": ["Our DFT code, r²SCAN single point with density of states, 2 runs (5 atoms, 9×9×9 k-mesh, 17×17×17 k-mesh for the density of states): 18 to 30 s each on 16 vCPUs (Intel Xeon).", "Of these, the runs added for the analysis of the shells (methods run: r²SCAN) used 4.8 vCPU-minutes.", "Of these, the runs added for the analysis of the Fermi level (methods run: r²SCAN) used 8.0 vCPU-minutes.", "A calculation may also rest on runs that weren't added for it."]}}